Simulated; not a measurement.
{"material": "amorphous Si₄₀Al₃₁Hf₂₉ oxynitride with 39% N", "nominal_atomic_percent": {"Al": 12.19, "Hf": 11.4, "N": 23.67, "O": 37.02, "Si": 15.72}, "how_its_cells_were_made": "The learned potential PET-MAD-S 1.6 cooled 6 melts of about 100 atoms (starting temperature 3900 to 4400 K) at 86 to 97 K/ps, with its pressure corrected to DFT's, to 45% of their starting temperature, and then to 300 K in a few ps. VASP, in r²SCAN+rVV10 without spin, then relaxed each glass's atoms and volume at 0 K. Springs kept the hot anions from pairing. So fast a quench leaves more disorder than a real glass has, and the composition may really crystallise or unmix.", "cell": "Number 2 of 6. One cell's values scatter about the glass's.", "atoms_in_the_cell": {"Al": 12, "Hf": 11, "N": 24, "O": 36, "Si": 16}, "structure": {"method": "A learned potential's quench, last relaxed in r²SCAN+rVV10 by our DFT code.", "cubic_cell_side_angstrom": 10.464, "positions_angstrom": {"Al": [[2.96, 3.97, 7.89], [3.4, 1.34, 9.74], [9.01, 1.07, 7.5], [8.61, 5.86, 2.99], [1.73, 6.86, 2.74], [5.41, 5.76, 6.94], [6.54, 6.24, 1.24], [5.46, 3.91, 9.81], [6.37, 0.24, 2.54], [6.09, 8.81, 7.35], [6.62, 4.33, 4.6], [1.51, 8.11, 6.06]], "Hf": [[7.01, 0.8, 5.36], [10.24, 1.67, 10.44], [0.21, 0.46, 4.48], [6.75, 1.34, 9.3], [4.22, 6.43, 9.63], [3.86, 9.9, 4.94], [9.93, 8.43, 1.56], [8.74, 8.6, 5.05], [0.56, 5.42, 5.28], [2.0, 0.02, 1.67], [5.23, 9.4, 0.08]], "N": [[6.67, 9.6, 8.93], [0.04, 2.09, 8.13], [7.02, 9.54, 3.98], [9.2, 6.4, 5.02], [1.32, 3.95, 3.97], [9.8, 4.43, 6.69], [8.16, 5.46, 1.15], [8.9, 2.68, 1.28], [4.54, 4.76, 8.36], [6.91, 6.83, 3.0], [2.44, 5.89, 0.09], [5.14, 5.05, 0.71], [8.76, 0.64, 9.37], [3.01, 9.04, 6.55], [3.46, 6.04, 2.82], [9.81, 4.13, 9.72], [0.22, 6.84, 9.95], [6.94, 5.16, 6.19], [8.93, 0.31, 5.82], [2.96, 8.23, 9.4], [1.42, 1.53, 5.83], [5.31, 3.98, 3.29], [1.64, 8.28, 1.48], [1.99, 6.98, 4.68]], "O": [[5.21, 7.31, 7.82], [2.82, 2.2, 8.11], [5.47, 10.18, 6.23], [7.33, 1.58, 3.23], [1.42, 4.43, 8.71], [6.09, 2.66, 5.22], [4.15, 10.41, 8.76], [3.71, 0.18, 0.72], [2.26, 10.09, 3.7], [3.54, 2.44, 4.84], [0.7, 7.03, 7.22], [2.16, 4.16, 6.33], [9.68, 2.06, 3.9], [7.29, 1.64, 7.38], [8.16, 4.13, 3.61], [4.34, 5.72, 5.56], [1.59, 10.39, 8.23], [0.83, 4.22, 1.26], [5.4, 9.1, 2.15], [4.63, 8.04, 4.33], [7.42, 8.27, 6.4], [1.81, 1.61, 0.01], [0.23, 9.11, 5.55], [8.33, 8.71, 0.43], [10.35, 6.6, 2.63], [6.42, 0.48, 0.76], [5.69, 7.45, 0.16], [4.9, 2.27, 9.76], [1.3, 1.74, 2.54], [8.69, 6.38, 7.94], [9.46, 8.76, 8.49], [7.19, 3.46, 9.79], [9.7, 9.43, 3.23], [4.97, 0.94, 3.56], [3.19, 3.43, 1.92], [0.1, 10.31, 0.86]], "Si": [[8.31, 9.44, 9.45], [3.65, 6.57, 4.41], [4.25, 4.68, 2.15], [1.81, 7.47, 10.42], [6.1, 8.24, 3.39], [8.52, 5.61, 6.47], [10.0, 7.22, 8.4], [8.55, 2.62, 2.93], [1.48, 1.4, 7.51], [2.95, 9.43, 8.19], [2.06, 2.98, 5.18], [1.62, 3.35, 2.39], [10.35, 3.8, 8.14], [4.93, 2.53, 4.04], [8.46, 4.06, 0.32], [0.87, 5.09, 10.27]]}}, "density": {"method": "The volume that VASP's r²SCAN+rVV10 gave after the learned potential's quench.", "known_error": "It was 4% from the measured density (root mean square) in 45 oxide glasses and dense films.", "g_per_cm3": 5.29}, "thermal_conductivity": {"method": "Calculated by the harmonic theory of Allen and Feldman, in r²SCAN+rVV10 without spin, by our plane-wave PAW DFT code. That relaxed the cell's atoms again at its volume, to 0.003 eV/Å, and found its force constants by perturbation theory, at 500 eV and Γ. They were interpolated to 4×4×4 wavevectors, with the long-ranged forces of the Born charges. A mode's diffusivity sums its couplings to the others by the heat flux, and we gave that sum's delta function a Gaussian's standard deviation of 1.5 meV, which is four spacings of the lower half of the modes. The modes have Bose–Einstein statistics, and the structure is frozen at every temperature. Anharmonicity, the long free paths of sound waves, any electrons' heat and a film's interfaces are left out.", "known_error": "It usually reads low, and it failed its check on films. For about 55 bulk oxide glasses at room temperature, it gave a median 0.8 of the measured value, and 0.65 to 1.1 for eight in ten. About a quarter of those were measured as diffusivities, which we multiplied by our own heat capacities. For 19 oxide and nitride films the median was 0.8 too, but that range was 0.5 to 1.6, and it predicted the changes between one laboratory's films no better than assuming none. In–Zn and In–Ga–Zn oxides read 0.45 to 0.75, and no oxide of Hf or Zr could be checked. Other temperatures are nearly unchecked, and the cold values can be much lower still, as Si₃N₄'s was at 100 K.", "at_300_k_w_per_m_k": 0.885, "along_x_y_and_z_at_300_k_w_per_m_k": [0.898, 0.875, 0.882], "by_temperature_w_per_m_k": {"100 K": 0.346, "150 K": 0.534, "200 K": 0.684, "250 K": 0.798, "300 K": 0.885, "400 K": 1.0, "500 K": 1.07, "600 K": 1.11}}, "dielectric_response": {"method": "Perturbation theory in r²SCAN+rVV10 by our DFT code, on a shifted 2×2×2 mesh, with the ions' part from the harmonic modes at Γ. One soft mode can dominate that part in a cell.", "known_error": "These weren't themselves checked against measurements. In 356 oxide cells both constants were a median 2% above those of a method in VASP, whose static constant erred by about 25% against measured oxides. That one was 1.6 to 1.8 times too high for five of nine films with much La or Zr, and only 0.4 to 0.6 of the four highest measured constants, those of Nb₂O₅, SrTa₂O₆, LaLuO₃ and a bismuth borate.", "electronic_dielectric_constant": 3.92, "static_dielectric_constant": 12.0, "mean_born_charges_e": {"Al": 2.83, "Hf": 4.65, "N": -2.49, "O": -2.18, "Si": 3.32}}, "run_times": ["r²SCAN+rVV10 relaxation, perturbation theory with a field and Allen–Feldman sums in our DFT code (99 atoms): 440 s on 16 vCPUs (AMD EPYC)."]}